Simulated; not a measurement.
{"formula": "Sc2ZrP3", "space_group": "Pnma", "property": "electric field gradients and quadrupole couplings", "method": {"name": "r²SCAN", "program": "dft", "known_error": "In our tests on 74 crystals, 83 quadrupole couplings of various elements lay typically 10% from the measured ones, and within 25% four times in five, though small ones can be far off."}, "notes": ["The gradients are for atoms at rest. Vzz is the tensor's principal value of largest size. A coupling is the size of eQVzz/h, for the isotope's tabulated quadrupole moment Q (Stone, IAEA, INDC(NDS)-0833, 2021). A site's number counts its element's sites in the structure's order."], "caution": "Some of these results are doubtful; see the notes after them.", "values": {"sites": {"Sc1": {"Vzz_1e21_V_per_m2": 0.23, "asymmetry": 0.4, "Vzz_axis": "at 27° to its shortest bond (to P)", "isotope": "45Sc", "quadrupole_coupling_size_MHz": 1.23, "highest_NQR_line_MHz": 0.259}, "Sc2": {"Vzz_1e21_V_per_m2": 0.25, "asymmetry": 0.41, "Vzz_axis": "at 15° to its shortest bond (to P)", "isotope": "45Sc", "quadrupole_coupling_size_MHz": 1.33, "highest_NQR_line_MHz": 0.28}, "Zr": {"Vzz_1e21_V_per_m2": -0.68, "asymmetry": 0.9, "isotope": "91Zr", "quadrupole_coupling_size_MHz": 2.9, "highest_NQR_line_MHz": 0.779}, "P1": {"Vzz_1e21_V_per_m2": null}, "P2": {"Vzz_1e21_V_per_m2": null}, "P3": {"Vzz_1e21_V_per_m2": null}}}, "structure": {"cell": {"a": 7.495, "b": 5.301, "c": 11.248}, "sites": [["Sc", "4c", 0.1245, 0.25, 0.083], ["Sc", "4c", 0.1243, 0.25, 0.7507], ["Zr", "4c", 0.1251, 0.25, 0.4157], ["P", "4c", 0.3745, 0.25, 0.9166], ["P", "4c", 0.3749, 0.25, 0.2497], ["P", "4c", 0.3745, 0.25, 0.5835]], "relaxed_in": "r²SCAN", "starting_structure": "a calculated one from the Alexandria database"}, "ground_state": {"method": "r²SCAN", "program": "dft", "energy_above_hull_meV_per_atom": 0, "magnetic_order": "none"}, "notes_on_the_results": {"notes": ["In 10²¹ V/m², Vzz comes out as +0.06 (asymmetry 0.62) at P1, −0.24 (asymmetry 0.06) at P2 and −0.13 (asymmetry 0.22) at P3. That isn't given as a value, since it changes much with the k-points.", "At Sc1, a coarser mesh of k-points changes the gradient by 14%.", "At Sc2, a coarser mesh of k-points changes the gradient by 16%.", "At Zr, a coarser mesh of k-points may change the gradient by up to a quarter, or by 0.04 × 10²¹ V/m² where it is small.", "Where the asymmetry is near 1, Vzz's sign and axis say little."]}, "run_times": {"this_property": ["r²SCAN single point with electric field gradients, 2 runs (24 atoms): 16 s (210 k-points) and 23 s (420 k-points) on 16 vCPUs (AMD EPYC)."]}}